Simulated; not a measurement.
{"formula": "InSe2", "space_group": "C2/m", "property": "spin–orbit splittings at the band edges", "method": {"name": "r²SCAN with spin–orbit coupling", "program": "dft", "known_error": "In our tests on 11 semiconductors with no atom heavier than tellurium, r²SCAN's split-off energies were typically 5% under the measured ones (in Carrier and Wei, arXiv:cond-mat/0403409), while its gaps are usually too narrow, and its spin splittings have had only one test against measurement (Sakano et al., arXiv:1205.3005)."}, "notes": ["The bands, and so the gap, were made self-consistent with spin–orbit coupling, with no atom moved.", "The crystal has an inversion, which with time reversal keeps every level twofold, so no band's spins are split.", "Coordinates of k are in the reciprocal axes of the conventional cell."], "caution": "The crystal's structure or ground state is in some doubt; see the notes after the results.", "structure": {"cell": {"a": 7.285, "b": 3.909, "c": 11.072, "beta": 96.51}, "sites": [["In", "4i", 0.0213, 0, 0.2512], ["Se", "4i", 0.3174, 0, 0.866], ["Se", "4i", 0.4055, 0, 0.4062]], "relaxed_in": "r²SCAN+rVV10", "starting_structure": "a calculated one from the Alexandria database"}, "values": {"r²SCAN_gap_without_the_coupling_eV": 0.51, "r²SCAN_gap_with_the_coupling_eV": 0.52, "valence_top_at": "zone-boundary point k = (1, 0, 0)", "conduction_bottom_at": "zone-boundary point k = (0, 0, 0.5)", "valence_spin_splitting_meV": 0, "valence_spin_splitting_coefficient_α_eV_Å": 0, "conduction_spin_splitting_meV": 0, "conduction_spin_splitting_coefficient_α_eV_Å": 0}, "ground_state": {"method": "r²SCAN+rVV10", "program": "dft", "energy_above_hull_meV_per_atom": 49, "magnetic_order": "none"}, "notes_on_the_results": {"notes": ["Without the coupling, neither edge is a threefold level that lies clear of the other bands, so no split-off energy is given.", "The remaining notes are on the crystal's structure and ground state.", "In r²SCAN+rVV10, a gap as narrow as this crystal's is often half the real one, or less."]}, "run_times": {"this_property": ["r²SCAN single point, 2 runs (6 atoms): 4 s (60 k-points) and 12 s (288 k-points) on 4 vCPUs (AMD EPYC).", "r²SCAN single point with band energies (6 atoms, 192 k-points, bands at 234 k-points): 9 s on 16 vCPUs (AMD EPYC).", "r²SCAN single point with band energies, 2 runs (6 atoms, 192 k-points): 9 s (bands at 33 k-points) and 12 s (bands at 22 k-points) on 4 vCPUs (AMD EPYC).", "r²SCAN+SOC single point with band energies (6 atoms, 98 k-points, with a search for the band edges over many further k-points): 11 s on 16 vCPUs (AMD EPYC).", "Together these used 7.8 vCPU-minutes."]}}